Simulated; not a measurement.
{"formula": "ErPt3Al5", "space_group": "Pnma", "property": "optical response and colour of a metal", "method": {"name": "r²SCAN", "program": "our DFT code", "known_error": "In our tests on 21 metals, its reflectance near 633 nm missed the measured one by 4 percentage points in the median, but by 19 to 28 in copper, TiN and AuAl₂, and in an earlier test by 38 in VN."}, "notes": ["The spectrum is that of independent particles, without local fields or spin–orbit coupling. The free electrons' damping isn't calculated, but taken as 0.1 eV. The transitions between bands are smeared by 0.1 eV, and their lifetimes, which would smooth peaks and dips, are left out.", "A reflectance is a flat surface's at normal incidence, and the colour is that of its mirror reflection in daylight. They and ε are means over polarisations. The film is free-standing and has that mean ε, and the sunlight is AM1.5G. The sphere is far smaller than the wavelength, and a value for a range is a mean over photon energy.", "The 4f electrons of Er are held in the core, so every transition from or to them is missing.", "The lowest plasmon is taken as the first energy at which ε₁ rises through zero with an ε₂ under 2, or under 5 if that zero is sharp. The strongest peak of energy loss can lie far higher. Over 8 eV ε₁ often grazes zero, so the plasmon can be many eV wide, and another zero could have counted. Its energy hasn't been tested against measurement.", "The remaining notes are on the crystal's structure and ground state.", "Er is calculated as trivalent, with its 4f electrons held in the core, so their moment and levels are left out. Its PAW file is pslibrary's, regenerated with an added f projector that was set by agreement with VASP.", "The ground state's values with spin–orbit coupling are our DFT code's without it, plus the changes that VASP finds in r²SCAN, since our DFT code can't add it with our PAW files that hold 4f electrons in the core."], "structure": {"cell": {"a": 20.379, "b": 4.064, "c": 7.33}, "sites": [["Er", "4c", 0.1389, 0.25, 0.1175], ["Pt", "4c", 0.2429, 0.25, 0.6355], ["Pt", "4c", 0.4143, 0.25, 0.9182], ["Pt", "4c", 0.4257, 0.25, 0.3427], ["Al", "4c", 0.0161, 0.25, 0.3841], ["Al", "4c", 0.1195, 0.25, 0.6478], ["Al", "4c", 0.291, 0.25, 0.9452], ["Al", "4c", 0.2987, 0.25, 0.3271], ["Al", "4c", 0.4923, 0.25, 0.6309]], "relaxed_in": "r²SCAN", "starting_structure": "a measured one from the Crystallography Open Database"}, "values": {"unscreened_plasma_energy_of_free_electrons_eV": 3.99, "least_unscreened_plasma_energy_over_polarisations_eV": 2.77, "polarisation_of_plasmon_and_onset": "along b", "lowest_plasmon_eV": 17.66, "interband_onset_eV": null, "reflectance_percent": {"450 nm": 45, "550 nm": 54, "633 nm": 63, "650 nm": 63}, "permittivity_at_633_nm": {"ε1": -8.7, "ε2": 15}, "interband_ε2": {"0.5 eV": 81, "0.75 eV": 58, "1 eV": 45, "1.25 eV": 34, "1.5 eV": 25, "2 eV": 14, "3 eV": 11, "5 eV": 8.0}, "plasmonic_quality_−ε1/ε2_at_633_nm": 0.57, "colour_CIELAB": {"L*": 79, "a*": 4, "b*": 10, "C*": 11}, "sunlight_absorbed_by_an_opaque_piece_percent": 37, "daylight_through_a_10_nm_film_percent": 35, "width_of_hyperbolic_range_eV": 0.0, "absorption_of_a_small_sphere_in_water_um2_per_um3": {"400 to 700 nm": 21, "700 to 1350 nm": 4.6}, "mean_interband_ε2_from_800_to_2500_nm": 46}, "ground_state": {"method": "r²SCAN", "program": "our DFT code", "energy_above_hull_meV_per_atom": 0, "magnetic_order_without_4f_moments": "none"}, "notes_on_the_results": {"notes": ["The free electrons' plasma energy is 3.99 eV (2.8 along a, 5.5 along b and 3.1 along c). The plasmon is given for light polarised along b, where the crystal conducts best. That polarisation's ε₁ first rises through zero at 2.63 eV, but with an ε₂ of 9.2 that is too damped to count as a plasmon. The lowest zero that is sharp, or has little loss, is the plasmon at 17.66 eV.", "For light polarised along b, the ε₂ of the transitions between bands is already over 1 at 0.3 eV, the lowest energy that is looked at, so no onset is given. A clear window, in which it stays under 1 just above the plasmon, is looked for only where the plasmon lies under 5 eV.", "At 633 nm, by axis, ε is −13 + 19i along a, −8.0 + 13i along b and −5.1 + 15i along c. Depending on the polarisation, it reflects 69% along a, 62% along b and 57% along c, a contrast of 12 points.", "The absorption of a small sphere of it in water has no strong, clear peak between 0.5 and 5 eV, but rises to 63 μm² per μm³ by 5 eV. The sphere's plasmon needs ε₁ near −3.5 and a small ε₂.", "From 2.99 eV to 4.69 eV, ε₁ is negative for one polarisation and positive for another, and that is the widest of several such stretches. But to count as hyperbolic it has to be larger in size than ε₂ in both, and no such range is 0.05 eV wide. Within that stretch it comes nearest at 4.02 eV, where ε is 0.77 + 8.4i along a, 2.3 + 11i along b and −2.2 + 10i along c."]}, "run_times": {"this_property": ["Our DFT code, r²SCAN single point with independent-particle optics (36 atoms, 108 k-points, 54-point k-mesh for the optics, 425 bands, k·p interpolation between the k-points): 2.7 min on 16 vCPUs (AMD EPYC)."]}}